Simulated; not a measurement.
{"formula": "K2GeF6", "space_group": "P6_3mc", "property": "relaxed structure and formation energy", "method": {"name": "r²SCAN", "program": "dft", "known_error": "On oxides and halides in our tests, it missed measured formation enthalpies by 0.07 eV per atom and volumes by 1% on average. Its competing phases and elements may have used one too. Put on one zero, their energies agreed within 0.13 meV per atom in nine of ten, but about one magnetic run in fifty ended in another state."}, "notes": ["A learned potential took the relaxation's first steps, and DFT finished it. No distortion of lower symmetry was looked for, except any that an order of spins or orbitals brings, so the crystal may be unstable against one.", "The hull is built from a list of measured and predicted phases of these elements, in the same method. Most of those were relaxed by a learned potential and then loosely by DFT, which in a few left the potential's cell as it was.", "A label such as K1 counts that element's sites, in the structure's order.", "The formation energy is relative to bcc K, diamond Ge and F₂ molecules.", "The gap of a halide in r²SCAN is typically 25 to 35% too narrow, by our tests."], "structure": {"cell": {"a": 5.696, "c": 9.26}, "sites": [["K", "2a", 0, 0, 0], ["K", "2b", "1/3", "2/3", 0.2237], ["Ge", "2b", "1/3", "2/3", 0.8402], ["F", "6c", 0.1811, 0.8189, 0.7327], ["F", "6c", 0.4817, 0.5183, 0.9546]], "relaxed_in": "r²SCAN", "before_relaxation": {"source": "a calculated one from the Materials Project", "space_group": "P6_3mc", "cell": {"a": 5.685, "c": 9.227}, "sites": [["K", "2a", 0, 0, 0], ["K", "2b", "1/3", "2/3", 0.2239], ["Ge", "2b", "1/3", "2/3", 0.8399], ["F", "6c", 0.1802, 0.8198, 0.7318], ["F", "6c", 0.4823, 0.5177, 0.9554]]}}, "values": {"formation_energy_eV_per_atom": -2.998, "energy_above_hull_meV_per_atom": 0, "cohesive_energy_eV_per_atom": 4.2, "band_gap_eV": 7.33, "gap_is_direct": true, "least_direct_gap_eV": 7.33, "density_g_per_cm3": 3.38, "volume_Å3_per_atom": 14.46, "magnetic_order": "none", "dimensions_of_bonding": 3, "is_polar": true, "nearest_neighbours_Å": {"Ge–F": 1.8, "K–F": 2.8}, "neighbours": {"K1": "12 F (3 at 2.80, 6 at 2.88 and 3 at 3.05 Å) [KF₁₂ cuboctahedron]", "K2": "12 F (3 at 2.81, 6 at 2.85 and 3 at 2.89 Å) [KF₁₂ anticuboctahedron]", "Ge": "6 F (3 at 1.80 and 3 at 1.81 Å) [GeF₆ octahedron]", "F1": "1 Ge at 1.80 Å and 4 K (1 at 2.80, 2 at 2.85 and 1 at 3.05 Å)", "F2": "1 Ge at 1.81 Å and 4 K (1 at 2.81, 2 at 2.88 and 1 at 2.89 Å)"}, "shortest_distances_of_other_pairs_Å": {"K–Ge": 3.46, "K–K": 3.89}, "lowest_mixture_of_other_formulas": [{"formula": "K3GeF7", "space_group": "P4/mbm", "share_of_atoms": 0.611, "formation_energy_eV_per_atom": -2.979, "structure_is_by_analogy": true}, {"formula": "KGeF5", "space_group": "P2_12_12_1", "share_of_atoms": 0.389, "formation_energy_eV_per_atom": -2.865, "structure_is_by_analogy": true}], "energy_above_that_mixture_meV_per_atom": -64}, "measured": ["Measured on K2GeF6 (hexagonal): density 3.32 g/cm³.", "Measured on K2GeF6 (cubic, Fm-3m): density 3.01 g/cm³.", "Measured on K2GeF6 (P-3m1): formation enthalpy -2603 kJ/mol (at 298 K, by solution calorimetry).", "Measured on K2GeF6 (P-3m1): formation enthalpy -2603 kJ/mol, or -2.998 eV per atom (at 298 K, by solution calorimetry).", "Measured on K2GeF6 (P-3m1): volume 14.13 Å³/atom (diffraction)."], "notes_on_the_results": {"notes": ["Another structure of this formula, a measured one (COD 1010101) in space group P-3m1, lies 3 meV per atom below the crystal, which counts as a tie, and its volume is about 4% smaller.", "The relaxed crystal is itself among the listed phases, one from the Materials Project, and the Materials Project or the COD lists a sample in its space group.", "No moments survive from a start with parallel spins.", "The band gap is direct, at Γ."]}, "run_times": {"relaxation_and_ground_state": ["r²SCAN single point, 2 runs (18 atoms): 26 s (48 k-points, spin-polarised) and 70 s (196 k-points) on 4 vCPUs (AMD EPYC 7R43).", "r²SCAN relaxation (18 atoms, 48 k-points, 5 steps): 17 s on 4 vCPUs (Intel Xeon 6975P-C).", "r²SCAN single point with band energies, 2 runs (18 atoms, 48 k-points): 10 s (bands at 3 k-points) and 23 s (bands at 48 k-points) on 4 vCPUs (Intel Xeon).", "Together these used 9.7 vCPU-minutes."]}}